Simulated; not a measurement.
{"formula": "La3SiSb", "space_group": "Cmmm", "property": "electric field gradients and quadrupole couplings", "method": {"name": "r²SCAN+rVV10", "program": "dft", "known_error": "In our tests on 74 crystals, 83 quadrupole couplings of various elements lay typically 10% from the measured ones, and within 25% four times in five, though small ones can be far off."}, "notes": ["The gradients are for atoms at rest. Vzz is the tensor's principal value of largest size. A coupling is the size of eQVzz/h, for the isotope's tabulated quadrupole moment Q (Stone, IAEA, INDC(NDS)-0833, 2021). A site's number counts its element's sites in the structure's order.", "Spin–orbit coupling is left out, which can move the gradients at and beside Sb. In our tests it moved some heavy elements' by next to nothing, and Bi's in Bi₂Se₃ by over half.", "At La1, La2, La3 and Si, a coarser mesh of k-points may change the gradient by up to a quarter, or by 0.04 × 10²¹ V/m² where it is small."], "caution": "Some of these results are doubtful; see the notes after them.", "values": {"sites": {"La1": {"Vzz_1e21_V_per_m2": 17.3, "asymmetry": 0.18, "isotope": "139La", "quadrupole_coupling_size_MHz": 86.4, "highest_NQR_line_MHz": 18.4}, "La2": {"Vzz_1e21_V_per_m2": 12.9, "asymmetry": 0.92, "isotope": "139La", "quadrupole_coupling_size_MHz": 64.2, "highest_NQR_line_MHz": 12.5}, "La3": {"Vzz_1e21_V_per_m2": 14.5, "asymmetry": 0.9, "isotope": "139La", "quadrupole_coupling_size_MHz": 72.2, "highest_NQR_line_MHz": 14.1}, "Si": {"Vzz_1e21_V_per_m2": -1.38, "asymmetry": 0.16}, "Sb": {"Vzz_1e21_V_per_m2": -7.7, "asymmetry": 0.11, "Vzz_axis": "along a", "isotope": "121Sb", "quadrupole_coupling_size_MHz": 101, "highest_NQR_line_MHz": 30.3}}}, "structure": {"cell": {"a": 12.011, "b": 11.971, "c": 4.276}, "sites": [["La", "4e", 0.25, 0.25, 0], ["La", "4h", 0.1615, 0, 0.5], ["La", "4j", 0, 0.3633, 0.5], ["Si", "4g", 0.346, 0, 0], ["Sb", "4i", 0, 0.1529, 0]], "relaxed_in": "r²SCAN+rVV10", "starting_structure": "a calculated one, made by putting other elements into a structure from the Materials Project or the Crystallography Open Database and relaxing it with the learned potential PET-OMat"}, "ground_state": {"method": "r²SCAN+rVV10", "program": "dft", "energy_above_hull_meV_per_atom": 35, "magnetic_order": "none"}, "notes_on_the_results": {"notes": ["By Löwdin's projections, Sb's p orbital along the axis of Vzz holds 1.29 electrons, and the two across it 1.24 each on average. These counts move charge from anions to cations, so they compare only between sites with like neighbours, and to about 0.03 electron. In our tests an imbalance of under 0.2 electron followed the gradient poorly.", "Where the asymmetry is near 1, Vzz's sign and axis say little."]}, "run_times": {"this_property": ["r²SCAN+rVV10 single point with electric field gradients, 2 runs (10 atoms): 19 s (640 k-points) and 27 s (1,300 k-points) on 16 vCPUs (AMD EPYC).", "r²SCAN+rVV10 single point (10 atoms, 288 k-points): 17 s on 16 vCPUs (AMD EPYC).", "Together these used 17 vCPU-minutes."]}}